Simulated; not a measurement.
{"fragment": "CH3CH2CHC", "formula": "C4H6", "face": "Al₃Ti(110)", "about": "Part of a network of reactions for the thermal atomic layer deposition of Al3Ti on itself. The slab was cut from the crystal at rev-vdW-DF2's lattice (a = 3.833, c = 8.610 Å), and is 8.1 Å thick, with its lowest 57% of atoms held and Al outermost. In rev-vdW-DF2 it had the lowest surface energy of 23 endings of 9 low-index faces that aren't polar, each in its smallest cell, at chemical potentials midway between those of the film's equilibria with its two neighbouring solids. In rev-vdW-DF2's tests of this slab with Cl, CO and an adatom, a finer k-mesh than the energies' moved an energy of adsorption by up to 0.03 eV (1.9%), a wider cell (where the site was the same) by 0.007 eV (0.5%), and more held layers by 0.07 eV (4.5%), where the percentages are of those energies' mean size.", "method": "Plane-wave PAW DFT. rev-vdW-DF2 made the structures and vibrations, from starts that learned potentials proposed, and r²SCAN+rVV10, optB88-vdW and RPBE are single points on those structures. optB88-vdW is close kin to rev-vdW-DF2, so their agreement shows little, and RPBE has no dispersion, so it binds large fragments too weakly. A star marks what is adsorbed. Each fragment is alone in its cell on a clean face, where a film that grows is crowded and rough. Energies are electronic, with no zero-point energy unless they say so. The slab is Al66Ti18, with its lowest 48 atoms held, in a cell of 1.40 nm² by 25 Å, with a dipole correction. Its k-mesh is 2×2 shifted for structures and 3×3 shifted for energies, which are extrapolated from a Gaussian smearing of 0.2 eV. Each energy had a search for lower electronic states. rev-vdW-DF2's also tested for a magnet, and the other methods have spin only where it found one. Free molecules and solids were relaxed in rev-vdW-DF2 too, in cells and meshes of their own, and each method has one cutoff for them and the slab. Atoms count as bonded within 1.22 times the sum of their covalent radii plus 0.1 Å, and hollows of different stacking aren't told apart. Wavenumbers are with the slab held still, so by the reduced mass the stretch of a bond to one of its atoms is too low, by up to about half where that atom is much the lighter.", "search": "The learned potential PET-MAD relaxed 112 starts, which were made by docking it at random sites. It then tried 64 changes to the lowest. Another learned potential relaxed 144 more starts. DFT relaxed 5 of the proposed structures.", "known_errors": ["Against 9 binding energies of H, O and small molecules on Ru, Rh and Ir, derived from measurements, the mean absolute error was 0.33 eV (29% of the mean size) in rev-vdW-DF2, 0.49 (43%) in r²SCAN+rVV10, 0.33 (29%) in optB88-vdW and 0.29 (25%) in RPBE. In rev-vdW-DF2, all of them were too strong. RPBE's error is mostly that of NH₃ and two alkanes, which it binds too weakly or not at all. In rev-vdW-DF2, 7 differences between them of over 0.2 eV (0.61 on average) were 25% off, and 100% had the right sign. So rev-vdW-DF2 missed our pass mark (0.2 eV and 25%, with differences under 50% off and 85% right in sign). Trends between faces are barely tested. No measured case had a halogen, a precursor or a large ligand, or was on Mo or a compound.", "A random 75 early fragments were searched again, about three times as hard and from another seed. In rev-vdW-DF2 that found a state over 0.1 eV lower (3% of a mean formation energy) in 6 of them, by at most 0.8 eV. The larger ones among them had had about 50 to 65 starts on PET-MAD, where later ones have 112."], "formation_energy_eV": {"reaction": "4 CH4(g) → CH3CH2CHC* + 5 H2(g)", "rev-vdW-DF2": 3.42, "r²SCAN+rVV10": 3.91, "optB88-vdW": 3.32, "RPBE": 4.64, "range": "1.32 eV, 35% of their mean size (0.59 eV without RPBE)", "signs": "agree"}, "in_rev-vdW-DF2": {"bonded": "C to 2 Al and 1 Ti", "bonds_to_the_slab_Å": {"C1–Al(s)": [1.96, 1.96], "C1–Ti(s)": [2.23]}, "own_bonds_Å": {"C1–C2": 1.39, "C2–C4": 1.51, "C4–C7": 1.54}, "bader_charge_e": -1.73, "bader_charges_e": {"C1": -1.61, "C2": -0.13, "C4": 0.04, "C7": 0.03}, "work_function_eV": {"clean": 4.3, "with_it": 4.06}, "d_band_centre_of_the_bonded_atoms_when_clean_eV": 1.23, "largest_move_of_a_slab_atom_Å": 0.23, "wavenumbers_cm-1": "61 88 113 140 225 267 343 413 463 585 785 791 875 978 1035 1083 1227 1243 1277 1350 1396 1419 1441 1451 2902 2911 2941 2945 3008 3013", "poses_and_their_eV_above_it_on_the_structures_mesh": [["C to 2 Al and 1 Ti", 0.0], ["C to 2 Al and 1 Ti", 0.1], ["C to 2 Al and 1 Ti; C to 1 Al", 0.14]], "structure_Å": "C1 0.00 0.00 0.78; C2 -0.05 1.13 1.59; H3 -1.04 1.50 1.92; C4 1.08 1.53 2.51; H5 1.03 2.61 2.75; H6 2.05 1.33 2.03; C7 0.98 0.74 3.83; H8 1.07 -0.34 3.63; H9 0.01 0.91 4.33; H10 1.78 1.04 4.52; Ti(s) 0.01 1.20 -1.11; Al(s) -1.47 -1.09 0.08; Al(s) 1.49 -1.08 0.11"}, "run_times": ["a search for a fragment's poses with the learned potential PET-MAD (94 atoms): 1,292 s on 16 vCPUs (Intel Xeon).", "relaxations with a learned potential, and not DFT (94 atoms): 25 s on one shared H100.", "rev-vdW-DF2 relaxation of a slab, 6 runs (84 to 94 atoms): 22 to 260 s each on 16 vCPUs (AMD EPYC, Intel Xeon).", "rev-vdW-DF2 single point on a slab, with a search for lower electronic states, 3 runs (84 to 94 atoms): 16 to 228 s each on 16 vCPUs (AMD EPYC).", "r²SCAN+rVV10 single point on a slab, with a search for lower electronic states, 2 runs (84 to 94 atoms): 87 to 92 s each on 16 vCPUs (AMD EPYC).", "optB88-vdW single point on a slab, with a search for lower electronic states, 2 runs (84 to 94 atoms): 23 to 33 s each on 16 vCPUs (AMD EPYC).", "RPBE single point on a slab, with a search for lower electronic states, 2 runs (84 to 94 atoms): 21 to 24 s each on 16 vCPUs (AMD EPYC).", "rev-vdW-DF2 force constants of an adsorbate by finite differences in the DFT code, 2 runs (94 atoms): 1,125 to 1,806 s each on 16 vCPUs (Intel Xeon)."]}